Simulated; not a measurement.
{"formula": "Zr2NiPd3Al2", "space_group": "P3m1", "property": "electric field gradients and quadrupole couplings", "method": {"name": "r²SCAN", "program": "our DFT code", "known_error": "In our tests on 74 crystals, 83 quadrupole couplings of various elements lay typically 10% from the measured ones, and within 25% four times in five, though small ones can be far off."}, "notes": ["The gradients are for atoms at rest. Vzz is the tensor's principal value of largest size. A coupling is the size of eQVzz/h, for the isotope's tabulated quadrupole moment Q (Stone, IAEA, INDC(NDS)-0833, 2021). A site's number counts its element's sites in the structure's order.", "The gradient at Ni is less sure than the known error says. In our repeats of gradients over 0.3 × 10²¹ V/m² that passed our other checks, our DFT code's and VASP's sizes differed by over a quarter at 17 of 48 sites of Ni and 12 of 44 of Ir, against 4% of all others."], "caution": "Some of these results are doubtful; see the notes after them.", "values": {"sites": {"Zr1": {"Vzz_1e21_V_per_m2": -6.52, "asymmetry": 0.0, "isotope": "91Zr", "quadrupole_coupling_size_MHz": 27.7, "highest_NQR_line_MHz": 8.32}, "Zr2": {"Vzz_1e21_V_per_m2": -7.89, "asymmetry": 0.0, "isotope": "91Zr", "quadrupole_coupling_size_MHz": 33.6, "highest_NQR_line_MHz": 10.1}, "Ni": {"Vzz_1e21_V_per_m2": -1.6, "asymmetry": 0.0, "isotope": "61Ni", "quadrupole_coupling_size_MHz": 6.27, "highest_NQR_line_MHz": 3.13}, "Pd1": {"Vzz_1e21_V_per_m2": -5.13, "asymmetry": 0.0, "isotope": "105Pd", "quadrupole_coupling_size_MHz": 81.8, "highest_NQR_line_MHz": 24.6}, "Pd2": {"Vzz_1e21_V_per_m2": -3.19, "asymmetry": 0.0, "isotope": "105Pd", "quadrupole_coupling_size_MHz": 50.8, "highest_NQR_line_MHz": 15.3}, "Pd3": {"Vzz_1e21_V_per_m2": -5.47, "asymmetry": 0.0, "isotope": "105Pd", "quadrupole_coupling_size_MHz": 87.2, "highest_NQR_line_MHz": 26.2}, "Al1": {"Vzz_1e21_V_per_m2": 3.81, "asymmetry": 0.0, "Vzz_axis": "along c", "isotope": "27Al", "quadrupole_coupling_size_MHz": 13.5, "highest_NQR_line_MHz": 4.06}, "Al2": {"Vzz_1e21_V_per_m2": 3.64, "asymmetry": 0.0, "Vzz_axis": "along c", "isotope": "27Al", "quadrupole_coupling_size_MHz": 12.9, "highest_NQR_line_MHz": 3.87}}}, "structure": {"cell": {"a": 4.231, "c": 8.494}, "sites": [["Zr", "1a", 0, 0, 0], ["Zr", "1b", "1/3", "2/3", 0.4836], ["Ni", "1a", 0, 0, 0.3245], ["Pd", "1a", 0, 0, 0.6503], ["Pd", "1b", "1/3", "2/3", 0.16], ["Pd", "1b", "1/3", "2/3", 0.8274], ["Al", "1c", "2/3", "1/3", 0.2552], ["Al", "1c", "2/3", "1/3", 0.7395]], "relaxed_in": "r²SCAN", "starting_structure": "a calculated one from the Open Quantum Materials Database"}, "ground_state": {"method": "r²SCAN", "program": "our DFT code", "energy_above_hull_meV_per_atom": 17, "magnetic_order": "none"}, "notes_on_the_results": {"notes": ["By Löwdin's projections, Al1's p orbital along the axis of Vzz holds 0.74 electrons, and the two across it 0.92 each on average; Al2's p orbital along the axis of Vzz holds 0.70 electrons, and the two across it 0.88 each on average. These counts move charge from anions to cations, so they compare only between sites with like neighbours, and to about 0.03 electron. In our tests an imbalance of under 0.2 electron followed the gradient poorly.", "The gradient at Pd1, Pd2 and Pd3 is what is left of large parts that cancel. In our repeats of gradients over 0.3 × 10²¹ V/m² that passed our other checks, our DFT code's and VASP's sizes differed by over a quarter at 3 of 36 sites of Pd and 12 of 55 of Pt.", "At Zr1, Zr2, Ni, Pd1, Pd2 and Pd3, a coarser mesh of k-points may change the gradient by up to a quarter, or by 0.04 × 10²¹ V/m² where it is small."]}, "run_times": {"this_property": ["Our DFT code, r²SCAN single point with electric field gradients, 2 runs (8 atoms): 19 s (1,800 k-points) and 29 s (3,630 k-points) on 16 vCPUs (AMD EPYC).", "Our DFT code, r²SCAN single point (8 atoms, 882 k-points): 28 s on 4 vCPUs (AMD EPYC).", "Together these used 15 vCPU-minutes."]}}